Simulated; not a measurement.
{"formula": "Pt2IrSe6", "space_group": "C2/m", "property": "electric field gradients and quadrupole couplings", "method": {"name": "r²SCAN+rVV10", "program": "dft", "known_error": "These runs use's own PAW data, which differ from the ground state's."}, "notes": ["The gradients are for atoms at rest. Vzz is the tensor's principal value of largest size. A coupling is the size of eQVzz/h, for the isotope's tabulated quadrupole moment Q (Stone, IAEA, INDC(NDS)-0833, 2021). A site's number counts its element's sites in the structure's order.", "Spin–orbit coupling is left out, which can move the gradients at and beside Pt and Ir. In our tests it moved some heavy elements' by next to nothing, and Bi's in Bi₂Se₃ by over half."], "caution": "Some of these results are doubtful; see the notes after them.", "structure": {"cell": {"a": 15.522, "b": 3.688, "c": 6.925, "beta": 98.47}, "sites": [["Pt", "4i", 0.3337, 0, 0.6656], ["Ir", "2a", 0, 0, 0], ["Se", "4i", 0.161, 0, 0.0881], ["Se", "4i", 0.1702, 0, 0.5804], ["Se", "4i", 0.4956, 0, 0.7568]], "relaxed_in": "r²SCAN+rVV10", "starting_structure": "a calculated one from the Alexandria database"}, "values": {"sites": {"Pt": {"Vzz_1e21_V_per_m2": null}, "Ir": {"Vzz_1e21_V_per_m2": 13.6, "asymmetry": 0.39, "Vzz_axis": "at 66° to its shortest bond (to Se)", "isotope": "191Ir", "quadrupole_coupling_size_MHz": 268, "highest_NQR_line_MHz": 137}, "Se1": {"Vzz_1e21_V_per_m2": -12.9, "asymmetry": 0.17}, "Se2": {"Vzz_1e21_V_per_m2": -4.29, "asymmetry": 0.18}, "Se3": {"Vzz_1e21_V_per_m2": 10.2, "asymmetry": 0.36}}}, "ground_state": {"method": "r²SCAN+rVV10", "program": "dft", "energy_above_hull_meV_per_atom": 53, "magnetic_order": "none"}, "notes_on_the_results": {"notes": ["In 10²¹ V/m², Vzz comes out as +8.92 (asymmetry 0.07) at Pt. That isn't given as a value, since it's what is left of large parts that cancel, on which our codes have disagreed.", "By Löwdin's projections in the DFT code, Ir's d orbitals hold 7.88 electrons, and dxy + dx²−y² − (dxz + dyz)/2 − dz² is +0.04, with z along the axis of Vzz. These counts move charge from anions to cations, so they compare only between sites with like neighbours, and to about 0.03 electron. A positive imbalance makes Vzz more positive, but uneven p orbitals, which aren't counted, often outweigh it.", "The gradient at Ir is less sure than the known error says.", "At Se1, Se2 and Se3, a coarser mesh of k-points may change the gradient by up to a quarter, or by 0.04 × 10²¹ V/m² where it is small."]}, "run_times": {"this_property": ["r²SCAN+rVV10 single point with electric field gradients (9 atoms, 2,304 k-points): 82 s on 16 vCPUs (Intel Xeon).", "r²SCAN+rVV10 single point with electric field gradients on a coarser k-mesh as a check (9 atoms, 972 k-points): 2.1 min on 4 vCPUs (Intel Xeon).", "r²SCAN+rVV10 single point (9 atoms, 480 k-points): 23 s on 16 vCPUs (AMD EPYC).", "Together these used 36 vCPU-minutes."]}}